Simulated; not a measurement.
{"formula": "BiSbTe3", "space_group": "P2/m", "property": "core-level shift in X-ray photoemission", "of": {"line": "Sb 3d", "reference": "antimony, in space group 166"}, "method": {"name": "r²SCAN without spin–orbit coupling, with a core electron taken out of one atom in a supercell of 40 atoms, and the valence electrons relaxed (ΔSCF). Our own script subtracts the reference crystal's result", "program": "VASP 6.6.1, with our DFT code and pydefect 0.10.1 for a charged supercell's images", "known_error": "In our tests on 31 lines of mostly covalent crystals with a gap and no oxygen or halogen, it missed the measured shifts by 0.3 eV on average, usually too high, and by about 0.9 in diamond, AlN and ZnS, while in ionic oxides most shifts were about 1 eV too high."}, "notes": ["The hole leaves the supercell charged. The screening part includes a correction of +0.06 eV for its periodic images, with the electrons' permittivity of 20.7 to 33.9 that our DFT code gives in r²SCAN.", "Counted from the valence band's top, as the known error's measurements of such crystals are too, a shift tells as much of that top as of the atom's charge. Counted from the Fermi level, as most spectra are, the line would lie higher by up to that top's real distance from the conduction band. The top is r²SCAN's, whose error differs between kinds of state, so a small shift between two crystals with unlike tops may be the functional's.", "If the valence band's top is mainly of the p states of Te, spin–orbit coupling would raise it, and the shift with it, by tenths of an eV.", "A positive shift is a higher binding energy than the reference's. The initial-state part is from the level's depth in the ground state, and the screening part is positive where the hole is screened less well than in the reference. Satellites, vibrations and surfaces are left out.", "The level's depth is from the crystal's own cell, and the screening part from two runs of the supercell with the same settings, with the hole and without. There the hole's atom is a species of its own, and the others may have softer PAW files.", "The reference was calculated at its measured structure.", "The remaining notes are on the crystal's structure and ground state.", "The ground state's two gaps alone don't show whether spin–orbit coupling has inverted the bands.", "Without spin–orbit coupling, the gap in r²SCAN+rVV10 of a compound of Pb, Bi or Po can be far wider than the real one, as it is in PbTe and Bi₂Te₃.", "With spin–orbit coupling a gap in r²SCAN+rVV10 is usually too narrow, unless the bands are inverted, so it needn't be nearer the real one than the gap without."], "structure": {"cell": {"a": 7.521, "b": 4.338, "c": 10.715, "beta": 103.49}, "sites": [["Bi", "2m", 0.3964, 0, 0.1946], ["Sb", "2n", 0.1015, 0.5, 0.8087], ["Te", "1a", 0, 0, 0], ["Te", "1e", 0.5, 0.5, 0], ["Te", "2m", 0.207, 0, 0.6467], ["Te", "2n", 0.2762, 0.5, 0.3593]], "relaxed_in": "r²SCAN+rVV10", "starting_structure": "an ordered model of a disordered alloy, made by putting other elements into a structure from the Materials Project or the Crystallography Open Database and relaxing it with the learned potential PET-OMat"}, "values": {"binding_energy_from_the_valence_band_top_eV": 528.61, "binding_energy_shift_eV": 0.41, "initial_state_part_eV": 0.14, "screening_part_eV": 0.26, "counted_from": "the valence band's top", "reference_counted_from": "the Fermi level"}, "ground_state": {"method": "r²SCAN+rVV10", "program": "our DFT code", "energy_above_hull_meV_per_atom": 0, "magnetic_order": "none"}, "run_times": {"this_property": ["Our DFT code, r²SCAN DFPT permittivity and Born charges with their ground state (10 atoms, 96 k-points, 675-point k-mesh for the density and further k-points of its own for the field's response): 5.7 min on 16 vCPUs (AMD EPYC).", "pydefect, image-charge correction: 2 s on 4 vCPUs (Intel Xeon).", "Its runs, timed or not, include those on its reference."]}}